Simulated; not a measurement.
{"formula": "KCuZrS3", "space_group": "Cmcm", "property": "point defect", "of": {"defect": "Cu on Zr's site"}, "method": {"name": "DD-RSH-CAM supercell at one k-point, with the atoms held where r²SCAN left them after a search in PBEsol, and corrected for its size", "program": "VASP 6.6.1, with our DFT code for the band gap and the permittivities, and pydefect 0.10.1 for the correction"}, "notes": ["Charges from +1 to −3 were calculated, in a supercell of 60 atoms whose images lie 9.8 Å apart. There, at one mean-value k-point, away from Γ, VASP relaxed 17 defect structures with PBEsol, and then, with r²SCAN, the best at each charge that the defect held. A relaxation stops, often at its first step in the second functional, once it is predicted to gain under 4 meV more in the first or 8 meV in the second, and that gain is counted. One that runs out of steps may have up to 50 meV left. The size correction (after Kumagai and Oba) uses a static permittivity of 7 to 56 by axis.", "Only the nearest neighbours are listed, so longer bonds may be left out.", "The remaining notes are on the crystal's structure and ground state.", "r²SCAN puts Cu's and Ag's filled d levels too high, so such a compound's gap is typically 0.6 to 1.1 eV too narrow, and can close."], "caution": "Some of these results are doubtful; see the notes after them.", "values": {"host_band_gap_eV": 1.91, "stable_charges": null, "transition_levels": [{"charges": "0/-1", "above_valence_band_eV": null, "below_conduction_band_eV": null}, {"charges": "-1/-2", "above_valence_band_eV": null, "below_conduction_band_eV": null}, {"charges": "-2/-3", "above_valence_band_eV": null, "below_conduction_band_eV": null}]}, "structure": {"cell": {"a": 3.753, "b": 14.108, "c": 9.807}, "sites": [["K", "4c", 0, 0.2557, 0.25], ["Cu", "4c", 0, 0.5342, 0.25], ["Zr", "4a", 0, 0, 0], ["S", "4c", 0, 0.9368, 0.25], ["S", "8f", 0, 0.379, 0.5544]], "relaxed_in": "r²SCAN", "starting_structure": "a calculated one from the Materials Project"}, "ground_state": {"method": "r²SCAN", "program": "our DFT code", "energy_above_hull_meV_per_atom": 0, "magnetic_order": "none"}, "notes_on_the_results": {"notes": ["VASP then ran DD-RSH-CAM on four of the defect's structures and on the perfect cell, with the atoms held. Those are the states that were stable in r²SCAN or might become so, with any other spin that lay lowest in PBEsol but that neither of the two could hold, and the hybrid hasn't tested any other charge. The valence-band top is the perfect cell's highest level, moved by r²SCAN's step from its k-point to the true top, and the gap of 1.9 eV is DD-RSH-CAM's by our DFT code. DD-RSH-CAM's share of exact exchange falls from 100% at short range to 14% at long range, which is the inverse of the crystal's electronic permittivity, and is half way between at 0.4 Å. Where a band edge is made of d levels whose shell isn't full, DD-RSH-CAM's gap can be far too wide: by 1 to 3 eV in the monoxides from MnO to NiO (Liu et al., 2020, J. Phys.: Condens. Matter 32, 015502). In our tests it is 0.7 eV too wide in TiO₂, whose shell is empty, and in LiCoO₂, whose cobalt has no moment, it is 6.5 eV where HSE06 gives 4.2. In our tests DD-RSH-CAM gives Cu₂O its measured gap, but makes those of CuCl, CuBr and CuI 0.5 to 0.8 eV too wide.", "The study in r²SCAN has these doubts. At a charge of −2 the search missed a lower structure, that of the next charge, so its energy and levels aren't settled. That charge may be the lowest in mid-gap, so the energy there isn't settled. The hybrid ran only on its structures, so a level beside a charge of −2 isn't settled here either.", "As the Fermi level rises through the gap, the defect's charge seems to go from 0 to −1, then −2, then −3. (0/−1) isn't settled: at a charge of 0, a further hole may well be held like the one before it, but this method can't show by how much. (−1/−2) isn't settled: at a charge of −1, a further hole may well be held like the one before it, but this method can't show by how much. (−2/−3) isn't settled, and came out 1.83 eV above the valence-band top and 0.08 eV below the conduction-band bottom. It isn't known whether the defect can turn positive.", "Counting from the valence-band top, the study from r²SCAN's energies, in HSE06's gap of 1.5 eV, has (0/−1) not settled; (−1/−2) at 0.53 eV; (−2/−3) at 0.80 eV. That puts (−1/−2) 0.96 eV and (−2/−3) 0.69 eV below HSE06's conduction-band bottom. Not all of that study's levels are settled.", "At a charge of −3, it has 3 S at 2.23 to 2.26 Å, where Zr had 6 S at 2.60 Å and 4 Cu at 3.13 Å (of which 4 Cu are now 3.41 to 3.44 Å away and 3 S are now 3.49 to 3.75 Å away), and lies 1.3 Å off the site. At a charge of −2, with one unpaired electron and 82% of the atoms' spin on one Cu, it has 6 S at 2.50 to 2.67 Å and 4 Cu at 3.17 to 3.21 Å, where Zr had 6 S at 2.60 Å and 4 Cu at 3.13 Å.", "At a charge of −3, DD-RSH-CAM leaves a force of 0.7 eV/Å, net of any in the perfect cell, on an atom, so that state might gain up to some tenths of an eV by relaxing.", "Where Cu has a partly filled d or f shell, its levels are less sure, since its structures and spins come from semilocal functionals, and a hybrid too can misplace such a shell. That near the conduction-band bottom, and at so high a charge, (−2/−3) may not lie in the gap at all, given the error of the correction for the cell's size.", "These further numbers aren't settled. By DD-RSH-CAM's own states, at −1, −2 and −3, (−1/−2) lies 0.55 eV inside the valence band."], "on_the_method": {"known_error": "This sort of defect wasn't checked systematically, but donors' levels deeper than 0.1 eV were 0.4 eV from measured ones on average, and anion vacancies' 0.2 eV."}}, "run_times": {"this_property": ["Our DFT code, r²SCAN DFPT permittivity and Born charges with their ground state (12 atoms, 120 k-points, 675-point k-mesh for the density and further k-points of its own for the field's response): 1.8 min on 16 vCPUs (AMD EPYC).", "Our DFT code, RPA@r²SCAN dielectric matrix at one q-point with its ground state (12 atoms, 3 k-points, 1,083 empty bands, 150 eV screening cutoff): 16 s on 16 vCPUs (AMD EPYC).", "Our DFT code, DD-RSH-CAM single point (12 atoms, 81 k-points): 98 s on 16 vCPUs (AMD EPYC).", "Our DFT code, DD-RSH-CAM's screened stand-in single point with band energies (12 atoms, 81 k-points, bands at 2 k-points): 4.3 min on 16 vCPUs (Intel Xeon).", "Our DFT code, r²SCAN single point (12 atoms, 48 k-points): 14 s on 4 vCPUs (Intel Xeon Platinum 8375C).", "Our DFT code, HSE06 single point with band energies (12 atoms, 81 k-points, bands at 2 k-points): 2.0 min on 16 vCPUs (Intel Xeon).", "Our DFT code, r²SCAN single point with band energies (12 atoms, 80 k-points, bands at 4 k-points): 18 s on 4 vCPUs (Intel Xeon).", "Our DFT code, r²SCAN DFPT Γ-point phonons, permittivity and Born charges with their ground state (12 atoms, 120 k-points, 675-point k-mesh for the density and further k-points of its own for the field's response): 2.8 min on 16 vCPUs (AMD EPYC).", "pydefect, finite-size charge corrections, 26 runs: 2 to 5 s each on 4 vCPUs, summing to 81 s.", "Its runs, timed or not, include those on the perfect crystal, and the semilocal search for the defect's structures."]}}